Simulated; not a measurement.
{"formula": "Ba4Pt2Cl", "space_group": "R-3m", "property": "orbital make-up of the electronic states", "method": {"name": "r²SCAN+rVV10, with Löwdin's projections of the states", "program": "our DFT code", "known_error": "In our tests on 61 crystals, our DFT code and VASP agreed within 0.05 eV on a centre and 1 point on a share nine times in ten, but another choice of orbitals often changes a share by 10 to 60% of itself, and typically moves a centre by 0.1 eV, or by 0.3 for an early metal's d and 0.7 for a metal's p."}, "notes": ["Our DFT code projects the states on free atoms' orbitals, made orthogonal by Löwdin's method, and our own script averages over energy, so counts and shares are approximate.", "A shell's centre is the mean energy of the middle 80% of its filled states, over all its element's atoms, and its marks are the means around their 10% and 90% points. Its count includes its share of the bonds, so a formally empty shell has one too.", "Energies are from the Fermi level, and states are counted down to −12 eV, or −17 for Ba 5p and Cl 3p. A shell may have gaps between its marks, so its centre is a mean and needn't be a level. Weight in a distant band can pull a mark far out, and the centre too.", "Densities of states are of both spins, and are converged to about 5%, except beside narrow peaks and in dips. Those at the Fermi level are averaged over about 0.1 eV, so beside a steep edge they take in its tail.", "The rest of the states lies in shells that aren't named, such as most elements' outer s, or in no orbital, as between the atoms. Most metals' empty p shells aren't projected on, so their neighbours' counts and shares take in part of that weight.", "The empty d shell of Ba is projected on for the shares, and not for the counts.", "The d shell of Ba is wide enough to take in part of the neighbours' states, so its weight at the Fermi level can be too high.", "These states are calculated without spin–orbit coupling, which would split Ba 5p and Pt 5d."], "values": {"filled_shells": {"Ba 5p": {"electrons_per_atom": 6.0, "centre_eV": -14.16, "lower_mark_eV": -14.4, "upper_mark_eV": -14.0}, "Pt 5d": {"electrons_per_atom": 9.5, "centre_eV": -2.98, "lower_mark_eV": -3.3, "upper_mark_eV": -2.8}, "Cl 3p": {"electrons_per_atom": 5.8, "centre_eV": -5.97, "lower_mark_eV": -6.2, "upper_mark_eV": -5.8}}, "states_at_the_fermi_level_per_eV_per_atom": 0.44, "mean_states_per_eV_per_atom_in_ranges_from_the_fermi_level": {"−1.5 to 0 eV": 0.29, "−0.3 to 0 eV": 0.44, "0 to 0.3 eV": 0.4, "0 to 1.5 eV": 0.88}, "shares_at_the_fermi_level_percent": {"Ba 5d": 70, "Pt 5d": 2, "Cl 3p": 1, "the rest": 26}, "states_at_the_fermi_level_per_eV_per_atom_of_its_element": {"Ba 5d": 0.54, "Pt 5d": 0.032, "Cl 3p": 0.036}}, "structure": {"cell": {"a": 4.498, "c": 45.415}, "sites": [["Ba", "6c", 0, 0, 0.1223], ["Ba", "6c", 0, 0, 0.2865], ["Pt", "6c", 0, 0, 0.4179], ["Cl", "3a", 0, 0, 0]], "relaxed_in": "r²SCAN+rVV10", "starting_structure": "a calculated one from the Alexandria database"}, "ground_state": {"method": "r²SCAN+rVV10", "program": "our DFT code", "energy_above_hull_meV_per_atom": 0, "magnetic_order": "none"}, "notes_on_the_results": {"notes": ["Within 1.5 eV of the Fermi level the density of states, per eV and atom and averaged over about 0.1 eV, is highest (1.59) at the upper end of that range. Unaveraged, it is under 0.002, as in a gap or a very light band, from about −2.67 to −1.42 eV."]}, "run_times": {"this_property": ["Our DFT code, r²SCAN+rVV10 single point with density of states, 2 runs (7 atoms, 9×9×9 k-mesh, 17×17×17 k-mesh for the density of states): 60 to 84 s each on 16 vCPUs (Intel Xeon).", "Of these, the runs added for the analysis of the shells (methods run: r²SCAN+rVV10) used 22 vCPU-minutes.", "Of these, the runs added for the analysis of the Fermi level (methods run: r²SCAN+rVV10) used 16 vCPU-minutes.", "A calculation may also rest on runs that weren't added for it."]}}